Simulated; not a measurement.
{"formula": "BaGdFe2O5", "space_group": "Pmma", "property": "altermagnetism and spin splitting", "method": {"name": "r²SCAN+U (U = 2.5 eV on Fe)", "program": "dft", "known_error": "Its classing of a given order agreed with a second analysis for all 137 antiferromagnets in our tests, so it is as sure as the calculated order and structure."}, "notes": ["These values belong to the calculated collinear order, which may well not be the real one, and another order would have others.", "The remaining notes are on the crystal's structure and ground state.", "In our tests on oxides, the gap in r²SCAN with a U missed measured ones by 0.5 eV on average, and was about as often too wide as too narrow.", "r²SCAN+U can choose the wrong magnetic order, or give one to a crystal that really has none."], "caution": "The crystal's structure or ground state is in some doubt; see the notes after the results.", "structure": {"cell": {"a": 8.117, "b": 3.861, "c": 7.597}, "sites": [["Ba", "2a", 0, 0, 0], ["Gd", "2c", 0, 0, 0.5], ["Fe", "2f", 0.25, 0.5, 0.2529], ["Fe", "2f", 0.25, 0.5, 0.7326], ["O", "2e", 0.25, 0, 0.3114], ["O", "2e", 0.25, 0, 0.6811], ["O", "2f", 0.25, 0.5, 0.0046], ["O", "4j", 0.0131, 0.5, 0.3087]], "relaxed_in": "r²SCAN+U (U = 2.5 eV on Fe)", "starting_structure": "a measured one from the Crystallography Open Database"}, "values": {"is_altermagnet": false, "largest_spin_moment_within_a_sphere_μB": 6.89, "best_other_order_less_best_altermagnet_meV_per_magnetic_atom": -71}, "ground_state": {"method": "r²SCAN+U", "program": "dft", "energy_above_hull_meV_per_atom": 12, "magnetic_order": "antiferromagnetic"}, "notes_on_the_results": {"notes": ["In the calculated order, Fe spins are opposed in all of the Fe1–Fe2 pairs at 3.64 Å and in all of the Fe1–Fe1 pairs at 3.86 Å. In the calculated order, Gd spins are opposed in all of the Gd–Gd pairs at 3.86 Å and in none at 4.06 Å. An element's sites are numbered as they come in the structure. The real crystal's pattern can be another.", "It isn't an altermagnet, since a translation takes one spin's atoms to the other's, which makes the two spins' bands the same at every k-point. Of the orders that were searched, the best altermagnet lies 71 meV per Gd or Fe atom higher. That compares the best order of each sort on the structure and k-points of the search's rougher runs, and so leaves out what each gains by relaxing.", "The remaining notes are on the crystal's structure and ground state.", "The lowest calculated mixture of competing phases rests on the fitted energy of Fe, with which that metal's compounds are usually off by 0.1 eV for each of its atoms, and seldom by over 0.3. Alloys and other metal-rich compounds of Fe are left out in r²SCAN+U, and one of them might lower the mixture."]}}